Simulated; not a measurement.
{"formula": "YSeS", "space_group": "P2_1/c", "property": "Bader charges", "method": {"name": "r²SCAN, with Bader's analysis of the density", "program": "our DFT code", "known_error": "In our tests on over 100 crystals, our DFT code's and VASP's mean charges of an element differed by 0.01 e in the median, and by about 0.3 e at most, in perchlorates, where our DFT code's match a calculation with all the electrons."}, "notes": ["A Bader charge is not an oxidation state: in a salt it's usually smaller, and in an alloy it also counts how the atoms share the space.", "Our own script averages the atoms' charges, and gives any maximum of the density on a bond between two like atoms of a non-metal or metalloid to those atoms.", "Electrons between the atoms, as in an electride, count as an atom's unless the density has a maximum there."], "values": {"mean_charges_e": {"Y": 2.01, "Se": -0.64, "S": -1.37}, "mean_basin_volumes_Å3": {"Y": 14.5, "Se": 23.2, "S": 27.1}}, "structure": {"cell": {"a": 8.033, "b": 3.992, "c": 8.096, "beta": 90.16}, "sites": [["Y", "4e", 0.2144, 0.2192, 0.3728], ["Se", "4e", 0.4978, 0.6937, 0.3794], ["S", "4e", 0.1305, 0.7405, 0.1257]], "relaxed_in": "r²SCAN", "starting_structure": "a guess, made by putting other elements into another crystal's structure, and relaxing or resizing it with learned potentials"}, "ground_state": {"method": "r²SCAN", "program": "our DFT code", "energy_above_hull_meV_per_atom": 51, "magnetic_order": "none"}, "notes_on_the_results": {"notes": ["The remaining notes are on the crystal's structure and ground state.", "Another structure of this formula, one from Alexandria in space group Immm, lies 35 meV per atom below the crystal."]}, "run_times": {"this_property": ["Our DFT code, r²SCAN single point with Bader charges (12 atoms, 324 k-points): 18 s on 16 vCPUs (Intel Xeon)."]}}